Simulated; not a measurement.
{"formula": "K3CeBi2Se6", "space_group": "C2/m", "property": "effective masses", "method": {"name": "r²SCAN+rVV10 without spin–orbit coupling or phonons, as the bare bands' conductivity masses, averaged over each edge's carriers at 300 K", "program": "The DFT code and BoltzTraP2 26.3.1", "known_error": "We have no test on magnets or on bands as narrow as its holes', whose masses depend strongly on the functional, and whose real carriers often hop as small polarons."}, "notes": ["A carrier's mass is the harmonic mean over directions.", "The distance to the next band is the least at one k-point, among the states within 0.1 eV of the edge.", "A density-of-states mass is that of one band with both spins which would hold as many carriers.", "The moments are held in their order, which a real crystal may have lost at 300 K. Another order, even of nearly the same energy, can halve or double a heavy mass.", "Values are capped at 50 mₑ. A heavier mass is only rough, and the interpolation's noise can make it far too light.", "Coordinates of k are in the reciprocal axes of the conventional cell.", "The remaining notes are on the crystal's structure and ground state.", "r²SCAN leaves the 4f electron of trivalent Ce at the Fermi level, which can make an insulator a metal. A partly filled 4f shell has several states in r²SCAN, and a calculation can end in one that is up to 0.1 eV per atom above the lowest.", "The ground state's two gaps alone don't show whether spin–orbit coupling has inverted the bands.", "With spin–orbit coupling a gap in r²SCAN+rVV10 is usually too narrow, unless the bands are inverted, so it needn't be nearer the real one than the gap without.", "r²SCAN+rVV10 can choose the wrong magnetic order, or give one to a crystal that really has none."], "caution": "Some of these results are doubtful; see the notes after them.", "structure": {"cell": {"a": 7.444, "b": 12.894, "c": 7.985, "beta": 108.11}, "sites": [["K", "2a", 0, 0, 0], ["K", "4g", 0, 0.3328, 0], ["Ce", "2d", 0, 0.5, 0.5], ["Bi", "4h", 0, 0.1666, 0.5], ["Se", "4i", 0.2355, 0, 0.7156], ["Se", "8j", 0.2399, 0.3318, 0.7152]], "relaxed_in": "r²SCAN+rVV10", "starting_structure": "a calculated one from the Alexandria database"}, "values": {"electron_mass_mₑ": 1.2, "electron_masses_by_direction_mₑ": {"along a": 0.79, "along b": 0.79, "normal to the ab plane": 41}, "electron_density_of_states_mass_mₑ": 1.6, "effective_density_of_conduction_states_at_300_K_per_cm3": 5.2e+19, "conduction_bottom_at": "zone-boundary point k = (0, 0, 0.5)", "distance_to_the_next_conduction_band_of_its_spin_eV": 0.11, "distance_to_the_conduction_bottom_of_the_other_spin_eV": 0.01, "hole_mass_mₑ": "over 50", "hole_masses_by_direction_mₑ": {"at 14° from [10−1]": "over 50", "along b": "over 50", "at 9° from [101]": "over 50"}, "hole_density_of_states_mass_mₑ": 21, "effective_density_of_valence_states_at_300_K_per_cm3": 2.5e+21, "valence_top_at": "zone-boundary point k = (0, 1, 0)", "distance_to_the_next_valence_band_of_its_spin_eV": 1.41, "distance_to_the_valence_top_of_the_other_spin_eV": 1.41}, "ground_state": {"method": "r²SCAN+rVV10", "program": "dft", "energy_above_hull_meV_per_atom": 0, "magnetic_order": "ferromagnetic", "kind_of_order_is_decided_in_this_method": false}, "notes_on_the_results": {"notes": ["Spin–orbit coupling, which is left out, takes much of r²SCAN+rVV10's gap, so the real masses may be far from these, and even several times lighter.", "The valence band comes within 0.02 eV of its top at the zone-boundary point k = (0, 0, 0.5) too.", "Holes, whose edge lies at the zone-boundary point k = (0, 1, 0): 3700 mₑ at 14° from [10−1], 4100 along b and 6400 at 9° from [101], with a harmonic mean of 4500. Their band comes within 0.02 eV of that edge at the zone-boundary point k = (0, 0, 0.5), where the gap counts as direct. Their density-of-states mass, that of one band with both spins which would hold as many carriers as all their valleys do, is 21.5 mₑ. At the edge's own wavevector, the next band of its spin lies 1.41 eV lower. Among the states within 0.1 eV of the edge, that vertical distance is no smaller. The other spin's edge lies about 1.41 eV lower.", "HSE06 puts a band edge in another valley, so the masses may differ from these.", "The gap of these bands, 0.97 eV, is well under HSE06's, 2.68, so their edges may be other states than the real ones, or have other shapes.", "The conduction band may be cerium's 4f, which r²SCAN misplaces.", "The remaining notes are on the crystal's structure and ground state.", "The magnetic order is undecided, since the states that were compared may fill their orbitals differently.", "Beside the open 4f shell of trivalent Ce, the gap in r²SCAN+rVV10 usually opens at the 4f levels, and one of this size was typically a third of HSE06's in our tests."]}, "run_times": {"this_property": ["r²SCAN+rVV10 single point with band energies, 4 runs (12 atoms, 5×5×5 k-mesh, bands at 53 k-points, spin-polarised): 2.5 to 9.1 min each on 16 vCPUs, summing to 18 min.", "r²SCAN+rVV10 single point with band energies, 4 runs (12 atoms, 5×5×5 k-mesh, spin-polarised): from 4.1 min (bands at 259 k-points) to 7.0 min (bands at 320 k-points) on 32 vCPUs (Intel Xeon), summing to 21 min.", "BoltzTraP2, band interpolation and Boltzmann transport (12 atoms, 7 bands, 463 irreducible k-points): 6 s on 4 vCPUs (Intel Xeon).", "Together these used 16 vCPU-hours."]}}